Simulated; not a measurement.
{"formula": "Gd2CuO4", "space_group": "I4/mmm", "property": "the electronic and static permittivities, Born charges and optical vibrations at Γ", "method": {"name": "the dielectric response, starting from the crystal as relaxed in r²SCAN+D4", "program": "our DFT code", "run_in": "PBEsol+U", "as_run": ["Perturbation theory here doesn't take r²SCAN+D4 with spin, so the crystal was relaxed again in PBEsol+U, with a U of 7 eV on Cu. Its cell is then 0.8% smaller, and its gap on the k-mesh is 0.46 eV."], "in_general": "Perturbation theory gives the electronic permittivity and Born charges, without dispersion corrections. Where it can't take the ground state's functional, the crystal is relaxed in another. Harmonic vibrations give the ions' part. Against measurements, r²SCAN's electronic permittivity was typically 5% off (HSE06's 2%), at worst 31% high or 66% low, and the top frequency 3%. Across 120 crystals, r²SCAN's static permittivity was typically 4% off below 20, and 21% above. Our DFT code gives the electrons' response and force constants. A repeat uses VASP. Our own scripts take slopes where VASP gives only forces or Berry phases, impose symmetry and sum rules, find the modes, and apply Gonze and Lee's formulas.", "caveats": ["In our tests on other crystals, without a U, PBEsol's electronic permittivity was typically 10% above measurement, and more at narrow gaps."]}, "notes": ["Our DFT code calculated the response to a field and the vibrations at Γ by perturbation theory in PBEsol+U, for the relaxed crystal, in its magnetic order and averaged over that order's domains."], "values": {"electronic_permittivity": 6.94, "static_permittivity": 21.8, "refractive_index": 2.634, "birefringence": 0.65, "lowest_optical_vibration_at_Γ_in_cm⁻¹": 110, "highest_vibration_at_Γ_without_the_longitudinal_shift_in_cm⁻¹": 574, "highest_vibration_at_Γ_with_the_longitudinal_shift_in_cm⁻¹": 631}, "structure": {"cell": {"a": 3.87, "c": 11.83}, "sites": [["Gd", "4e", 0, 0, 0.35], ["Cu", "2a", 0, 0, 0], ["O", "4c", 0, 0.5, 0], ["O", "4d", 0, 0.5, 0.25]], "relaxed_in": "r²SCAN+D4", "starting_structure": "a calculated one from the Materials Project"}, "notes_on_the_results": {"notes": ["Perturbation theory here doesn't take r²SCAN+D4 with spin, so the crystal was relaxed again in PBEsol+U, with a U of 7 eV on Cu. Its cell is then 0.8% smaller, and its gap on the k-mesh is 0.46 eV. In our tests on other crystals, without a U, PBEsol's electronic permittivity was typically 10% above measurement, and more at narrow gaps.", "Electronic permittivity ε∞, with the ions held: 8.02 in the plane of a and b and 4.76 along c, with a mean of 6.94. Well below the gap and above the vibrations, the mean gives a refractive index of 2.634, and the birefringence is 0.650, with the lower index for a field along c.", "Born charges in e, as means over directions: Gd +3.97, Cu +2.00 (principal values +0.65, +2.67 and +2.67), O1 −2.35 (principal values −3.08, −2.07 and −1.90), O2 −2.62 (principal values −2.83, −2.83 and −2.22).", "Static permittivity, with the ions free and the cell held: 24.7 in the plane of a and b and 16.1 along c, with a mean of 21.8. Of the 14.9 that the ions add to the mean, 4.38 comes from the vibration at 264 cm⁻¹ (kinetic energy 78% O and 21% Cu), 4.15 from that at 110 cm⁻¹ (47% Cu, 32% O and 21% Gd) and 3.36 from that at 240 cm⁻¹ (86% O). The polar vibrations' mean frequency, weighted by what each adds and taken over inverse squares, is 172 cm⁻¹.", "Optical vibrations at Γ, without the longitudinal shift, in cm⁻¹: 110* (×2), 117 (×2), 125*, 214, 240*, 249, 264* (×2), 343* (×2), 345, 501 (×2), 505*, 574* (×2). Those marked * are infrared-active. The lowest one's kinetic energy is 47% Cu, 32% O and 21% Gd, and the highest one's 86% O and 14% Cu. With the field that a long polar wave brings, the highest frequency in any direction is 631 cm⁻¹."]}, "run_times": {"this_calculation": ["Our DFT code, PBEsol+U single point, 6 runs (14 atoms, spin-polarised): from 9 s (75 k-points) to 41 s (256 k-points) on 4 vCPUs, summing to 2.2 min.", "Our DFT code, PBEsol+U search for the lowest filling of the orbitals, 2 runs (14 atoms, 3×3×3 k-mesh, spin-polarised, light settings): 6 to 11 s each on 4 vCPUs.", "Our DFT code, PBEsol+U relaxation (14 atoms, 120 k-points, spin-polarised, 7 steps): 26 s on 16 vCPUs (AMD EPYC).", "Our DFT code, PBEsol+U single point with band energies (14 atoms, 200 k-points, bands at 134 k-points, spin-polarised): 15 s on 16 vCPUs (AMD EPYC).", "Our DFT code, PBEsol+U single point with band energies, 2 runs (14 atoms, 200 k-points, spin-polarised): 28 s (bands at 8 k-points) and 46 s (bands at 20 k-points) on 4 vCPUs (Intel Xeon).", "Our DFT code, PBEsol+U DFPT Γ-point phonons, permittivity and Born charges with their ground state (14 atoms, 200 k-points, 800-point k-mesh for the field's response in a reduced basis, spin-polarised): 18 min on 16 vCPUs (AMD EPYC).", "Together these used 5.2 vCPU-hours."]}}